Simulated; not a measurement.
{"formula": "MgSi0.5Ge0.5N2", "space_group": "Pna2_1", "property": "random alloy", "of": {"alloy": "MgSi1-xGexN2", "x": 0.5}, "method": {"name": "r²SCAN on a special quasirandom cell of 128 atoms, at 0 K and without the entropy of mixing; the gap is HSE06's without spin–orbit coupling, self-consistent on one k-point, plus what a dense mesh adds in the end members, and with degenerate band edges averaged", "program": "The DFT code, and icet 4.0 for the arrangement", "known_error": "In our tests on crystals other than halides to which it gave 4 to 6 eV, HSE06 missed 14 measured band gaps by 0.4 eV on average, nearly always too narrow, and 28 edges of absorption by as much, either way; in 15 alloys, mostly of tetrahedral semiconductors, its bowing was 0.2 eV off on average."}, "notes": ["The distances are means over each shared site's 4 nearest atoms.", "The formation energy is relative to hcp Mg, diamond Si, diamond Ge and N₂ molecules.", "Coordinates of k are in the reciprocal axes of the conventional cell."], "structure": {"cell": {"a": 5.385, "b": 6.53, "c": 5.077}, "sites": [["Mg", "4a", 0.085, 0.1231, 0], [{"Si": 0.5, "Ge": 0.5}, "4a", 0.0718, 0.6257, 0.0099], ["N", "4a", 0.054, 0.601, 0.3633], ["N", "4a", 0.1049, 0.1497, 0.4143]], "relaxed_in": "r²SCAN", "starting_structure": "one between the relaxed MgSiN2 and MgGeN2, both begun in the structure of MgSiN2, which is a calculated one from the Materials Project"}, "values": {"band_gap_eV": 4.87, "band_gap_with_spin_orbit_eV": 4.87, "gap_type": "indirect", "valence_top_at": "zone-boundary point k = (0, 0.5, 0.5)", "conduction_bottom_at": "Γ", "least_direct_gap_eV": 4.96, "bowing_at_this_x_eV": 0.38, "end_members_gaps_in_this_structure_eV": {"MgSiN2": 5.53, "MgGeN2": 4.14}, "mixing_energy_meV_per_atom": 7.1, "interaction_parameter_eV_per_shared_site": 0.114, "formation_energy_eV_per_atom": -1.045, "density_g_per_cm3": 3.82, "volume_Å3_per_atom": 11.16, "volume_above_vegards_law_percent": 0.0, "mean_nearest_neighbour_distances_Å": {"Si–N": 1.76, "Ge–N": 1.85}}, "ground_state": {"method": "r²SCAN", "program": "dft", "energy_above_hull_meV_per_atom": 7}, "notes_on_the_results": {"notes": ["The bowing is of the gap from zone-boundary point k = (0, 0.5, 0.5) to Γ, which is 5.53 eV in MgSiN2 and 4.41 in MgGeN2.", "The structure is the supercell's average, in MgSiN2's symmetry, and the atoms lie up to 0.11 Å from its sites. A learned potential took the relaxation's first steps, and DFT finished it."]}, "run_times": {"this_property": ["r²SCAN single point, 2 runs (16 atoms): 9 s (72 k-points, spin-polarised) and 10 s (240 k-points) on 4 vCPUs (AMD EPYC).", "r²SCAN relaxation (16 atoms, 72 k-points, 5 steps): 9 s on 4 vCPUs (AMD EPYC).", "r²SCAN single point with band energies (16 atoms, 72 k-points, bands at 93 k-points): 6 s on 16 vCPUs (AMD EPYC).", "r²SCAN single point with band energies (16 atoms, 72 k-points, bands at 15 k-points): 9 s on 4 vCPUs (AMD EPYC).", "The learned potential PET-MAD, first guess at the structure, which DFT may not use (16 atoms): 10 s on 4 vCPUs (Intel Xeon).", "r²SCAN single point, 4 runs (16 atoms): from 16 s (64 k-points) to 29 s (48 k-points, spin-polarised) on 4 vCPUs, summing to 91 s.", "r²SCAN relaxation (16 atoms, 48 k-points, 5 steps): 17 s on 4 vCPUs (Intel Xeon).", "r²SCAN relaxation (128 atoms, 2×2×2 k-mesh, 4 steps): 78 s on 16 vCPUs (Intel Xeon).", "r²SCAN single point with band energies, 4 runs (16 atoms): from 7 s (8 k-points, bands at 2 k-points) to 38 s (54 k-points, bands at 63 k-points) on 4 vCPUs (Intel Xeon), summing to 67 s.", "r²SCAN single point with band energies (128 atoms, 1 k-point, bands at 2 k-points): 23 s on 16 vCPUs (Intel Xeon).", "The learned potential PET-MAD, relaxations of the shaken end members, with the choice of their supercell (128 atoms): 37 s on 4 vCPUs (Intel Xeon).", "HSE06 single point with band energies, 4 runs (16 atoms, bands at 2 k-points): from 19 s (36 k-points) to 41 s (8 k-points) on 16 vCPUs (Intel Xeon), summing to 1.8 min.", "icet and the learned potential PET-MAD, search for a special quasirandom structure, and its relaxation to start DFT from (128 atoms): 45 s on 4 vCPUs (Intel Xeon).", "r²SCAN+SOC single point with band energies, 2 runs (16 atoms, 8 k-points, bands at 2 k-points): 15 to 21 s each on 4 vCPUs (Intel Xeon).", "HSE06 single point with unfolded bands (128 atoms, 1 k-point, bands at 2 k-points): 18 min on 16 vCPUs (Intel Xeon).", "Together these used 6.2 vCPU-hours.", "Its runs, timed or not, include those on its pure end members."]}}